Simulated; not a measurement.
{"formula": "Ba2SnOF6", "space_group": "Cc", "property": "band gap", "method": {"name": "HSE06, without phonons or spin–orbit coupling, but for the values that name the coupling", "program": "dft"}, "notes": ["The change that spin–orbit coupling makes to the gap is from HSE06 made self-consistent with it.", "Coordinates of k are in the reciprocal axes of the conventional cell."], "values": {"band_gap_eV": 6.13, "gap_type": "indirect", "valence_top_at": "zone-boundary point k = (0, 1, 0)", "conduction_bottom_at": "Γ", "least_direct_gap_eV": 6.25, "least_direct_gap_at": "Γ", "band_gap_with_spin_orbit_eV": 6.13, "least_direct_gap_with_spin_orbit_eV": 6.25}, "structure": {"cell": {"a": 11.584, "b": 9.526, "c": 7.206, "beta": 126.39}, "sites": [["Ba", "4a", 0, 0.1172, 0], ["Ba", "4a", 0.2077, 0.3252, 0.6569], ["Sn", "4a", 0.3835, 0.0018, 0.5587], ["O", "4a", 0.3818, 0.0805, 0.8071], ["F", "4a", 0.0113, 0.1416, 0.379], ["F", "4a", 0.0715, 0.4003, 0.1879], ["F", "4a", 0.1883, 0.0905, 0.8976], ["F", "4a", 0.2838, 0.1834, 0.3826], ["F", "4a", 0.3218, 0.4603, 0.0492], ["F", "4a", 0.4918, 0.1723, 0.2355]], "relaxed_in": "r²SCAN", "starting_structure": "a guess, made by putting other elements into another crystal's structure, and relaxing or resizing it with learned potentials"}, "ground_state": {"method": "r²SCAN", "program": "dft", "energy_above_hull_meV_per_atom": 4, "band_gap_eV": 4.92, "band_gap_with_spin_orbit_eV": 4.92, "magnetic_order": "none"}, "notes_on_the_results": {"on_the_method": {"known_error": "In our tests on 19 crystals other than halides to which it gave over 6 eV, HSE06 missed the measured gap, mostly an edge of absorption, by 0.65 eV on average, and was usually too narrow."}}, "run_times": {"this_property": ["HSE06 single point with band energies (20 atoms, 18 k-points, bands at 4 k-points): 37 s on 16 vCPUs (AMD EPYC).", "HSE06 single point (20 atoms, 16 k-points): 21 s on 16 vCPUs (AMD EPYC).", "HSE06+SOC single point (20 atoms, 16 k-points): 2.1 min on 16 vCPUs (AMD EPYC).", "Together these used 49 vCPU-minutes."]}}